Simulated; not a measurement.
{"formula": "SrCu4P2", "space_group": "P4_2/mnm", "property": "band gap", "method": {"name": "HSE06, without phonons or spin–orbit coupling", "program": "dft", "known_error": "In our tests HSE06 closed several narrow gaps, of up to 0.3 eV, and an optical one of 0.75 eV. A zero can also be false where the real crystal has a lower symmetry."}, "caution": "The crystal's structure or ground state is in some doubt; see the notes after the results.", "values": {"band_gap_eV": 0.0}, "structure": {"cell": {"a": 7.429, "c": 3.808}, "sites": [["Sr", "2a", 0, 0, 0], ["Cu", "8i", 0.1609, 0.5827, 0], ["P", "4f", 0.2793, 0.2793, 0]], "relaxed_in": "r²SCAN", "starting_structure": "a calculated one from the Alexandria database"}, "ground_state": {"method": "r²SCAN", "program": "dft", "energy_above_hull_meV_per_atom": 34, "band_gap_eV": 0.0, "magnetic_order": "none"}, "notes_on_the_results": {"notes": ["The remaining notes are on the crystal's structure and ground state.", "Another structure of this formula, one from OQMD in space group R-3m, lies 21 meV per atom below the crystal."]}, "run_times": {"this_property": ["HSE06 single point with band energies (14 atoms, 108 k-points, bands at 10 k-points): 45 s on 16 vCPUs (AMD EPYC)."]}}